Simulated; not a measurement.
{"formula": "CdInPS", "space_group": "R3m", "property": "core-level binding energy in X-ray photoemission", "of": {"line": "Cd 3d5/2"}, "method": {"name": "HSE06 without the valence electrons' spin–orbit coupling, with a core electron taken out of one atom in a supercell of 48 atoms, and the valence electrons relaxed (ΔSCF)", "program": "dft", "known_error": "In our tests without moments, this calculation in HSE06 put 15 measured lines of elements past Ti too low by 0.4 to 2.8 eV, so only differences between one element's crystals should be set against measurements."}, "notes": ["The hole leaves the supercell charged. The DFT code adds 0.26 eV for its periodic images, with the electrons' permittivity of 7.1 to 7.5 that it gives in r²SCAN.", "Counted from the valence band's top, an energy tells as much of that top as of the atom's charge, and a spectrum that is counted from the Fermi level would lie higher.", "The energies are the calculation's own, with no measured line to set their scale. In the supercell, the DFT code's search for a lower state of the electrons was off. Satellites, vibrations and surfaces are left out.", "The remaining notes are on the crystal's structure and ground state.", "The gap in r²SCAN+rVV10 is typically 20 to 30% too narrow, by our tests."], "structure": {"cell": {"a": 4.148, "c": 20.371}, "sites": [["Cd", "3a", 0, 0, 0], ["In", "3a", 0, 0, 0.4966], ["P", "3a", 0, 0, 0.1242], ["S", "3a", 0, 0, 0.6208]], "relaxed_in": "r²SCAN+rVV10", "starting_structure": "a calculated one, made by putting other elements into a structure from the Materials Project or the Crystallography Open Database and relaxing it with the learned potential PET-OMat"}, "values": {"binding_energy_from_the_valence_band_top_eV": 402.0, "counted_from": "the valence band's top"}, "ground_state": {"method": "r²SCAN+rVV10", "program": "dft", "energy_above_hull_meV_per_atom": 12, "magnetic_order": "none"}, "notes_on_the_results": {"notes": ["The same calculation in plain r²SCAN gives 404.54 eV. Part of that difference is the core's own, and alike in all of the element's crystals."]}, "run_times": {"this_property": ["HSE06 single point (4 atoms, 96 k-points): 18 s on 16 vCPUs (AMD EPYC).", "r²SCAN DFPT permittivity and Born charges with their ground state (4 atoms, 392 k-points, 1,323-point k-mesh for the density and further k-points of its own for the field's response): 31 s on 16 vCPUs (AMD EPYC).", "pydefect, image-charge correction: 2 s on 4 vCPUs (AMD EPYC).", "HSE06 ΔSCF core-level binding energy from a ground state and a spin-polarised core-hole run (48 atoms, 8 k-points): 34 min on 32 vCPUs (Intel Xeon).", "r²SCAN+rVV10 single point (4 atoms, 96 k-points): 8 s on 4 vCPUs (AMD EPYC).", "r²SCAN single point (4 atoms, 96 k-points): 9 s on 4 vCPUs (AMD EPYC).", "r²SCAN ΔSCF core-level binding energy from a ground state and a spin-polarised core-hole run (48 atoms, 8 k-points): 2.0 min on 16 vCPUs (AMD EPYC).", "Together these used 19 vCPU-hours."]}}